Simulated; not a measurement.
{"formula": "Sc4Au3Ge", "space_group": "R-3m", "property": "optical response and colour of a metal", "method": {"name": "r²SCAN", "program": "dft", "known_error": "In our tests on 21 metals, its reflectance near 633 nm missed the measured one by 4 percentage points in the median, but by 19 to 28 in copper, TiN and AuAl₂, and in an earlier test by 38 in VN."}, "notes": ["The spectrum is that of independent particles, without local fields or spin–orbit coupling. The free electrons' damping isn't calculated, but taken as 0.1 eV. The transitions between bands are smeared by 0.1 eV, and their lifetimes, which would smooth peaks and dips, are left out.", "A reflectance is a flat surface's at normal incidence, and the colour is that of its mirror reflection in daylight. They and ε are means over polarisations. The film is free-standing and has that mean ε, and the sunlight is AM1.5G. The sphere is far smaller than the wavelength, and a value for a range is a mean over photon energy. The dip is the lowest clear local minimum from 390 to 750 nm, and its place is only rough.", "r²SCAN puts the filled d bands of Au too high, so any transitions from them begin too low, in a true metal by some tenths of an eV.", "The lowest plasmon is taken as the first energy at which ε₁ rises through zero with an ε₂ under 2, or under 5 if that zero is sharp. The strongest peak of energy loss can lie far higher. Over 8 eV ε₁ often grazes zero, so the plasmon can be many eV wide, and another zero could have counted. Its energy hasn't been tested against measurement."], "structure": {"cell": {"a": 4.752, "c": 23.733}, "sites": [["Sc", "6c", 0, 0, 0.1261], ["Sc", "6c", 0, 0, 0.3773], ["Au", "3a", 0, 0, 0], ["Au", "6c", 0, 0, 0.2595], ["Ge", "3b", 0, 0, 0.5]], "relaxed_in": "r²SCAN", "starting_structure": "a calculated one from the Alexandria database"}, "values": {"unscreened_plasma_energy_of_free_electrons_eV": 3.6, "polarisation_of_plasmon_and_onset": "none, as they are those of the mean ε", "lowest_plasmon_eV": 13.34, "interband_onset_eV": null, "reflectance_percent": {"450 nm": 43, "550 nm": 38, "633 nm": 37, "650 nm": 38}, "permittivity_at_633_nm": {"ε1": 2.8, "ε2": 9.8}, "dip_in_reflectance": {"wavelength_nm": 600, "reflectance_percent": 37}, "interband_ε2": {"0.5 eV": 91, "0.75 eV": 31, "1 eV": 19, "1.25 eV": 13, "1.5 eV": 11, "2 eV": 9.6, "3 eV": 13, "5 eV": 10}, "colour_CIELAB": {"L*": 68, "a*": 0, "b*": -5, "C*": 5}, "sunlight_absorbed_by_an_opaque_piece_percent": 48, "daylight_through_a_10_nm_film_percent": 38, "width_of_hyperbolic_range_eV": 0.0, "absorption_of_a_small_sphere_in_water_um2_per_um3": {"400 to 700 nm": 16, "700 to 1350 nm": 10}, "mean_interband_ε2_from_800_to_2500_nm": 26}, "ground_state": {"method": "r²SCAN", "program": "dft", "energy_above_hull_meV_per_atom": 57, "magnetic_order": "none"}, "notes_on_the_results": {"notes": ["The mean ε₁ first rises through zero at 1.69 eV, but with an ε₂ of 11 that is too damped to count as a plasmon. The lowest zero that is sharp, or has little loss, is the plasmon at 13.34 eV.", "Up to 8 eV, the mean ε₂ of the transitions between bands has local peaks of 14 at 2.8 eV and 11 at 5.6 eV. It is already over 1 at 0.3 eV, the lowest energy that is looked at, so no onset is given. A clear window, in which it stays under 1 just above the plasmon, is looked for only where the plasmon lies under 5 eV.", "Between 0.5 and 5 eV, a small sphere of it in water absorbs with its most prominent peak at 1.84 eV, where its cross-section for each volume is 16 μm² per μm³ and ε is 1.5 + 9.8i for the polarisation that absorbs most. By 5 eV that cross-section has risen further, to 46. The sphere's plasmon needs ε₁ near −3.5 and a small ε₂.", "From 4.83 eV to 5.17 eV, ε₁ is negative for one polarisation and positive for another, and that is the widest of several such stretches. But to count as hyperbolic it has to be larger in size than ε₂ in both, and no such range is 0.05 eV wide. Within that stretch it comes nearest at 5.08 eV, where ε is 0.77 + 10i across c and −0.52 + 8.5i along c."]}, "run_times": {"this_property": ["r²SCAN single point with independent-particle optics (8 atoms, 500 k-points, 124 bands, k·p interpolation between the k-points): 83 s on 4 vCPUs (AMD EPYC)."]}}